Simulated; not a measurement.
{"formula": "LaFeIrSi2", "space_group": "I-4m2", "property": "band gap", "method": {"name": "HSE06, without phonons or spin–orbit coupling", "program": "dft", "known_error": "In our tests HSE06 closed several narrow gaps, of up to 0.3 eV, and an optical one of 0.75 eV. A zero can also be false where the real crystal has a lower symmetry."}, "notes": ["The remaining notes are on the crystal's structure and ground state.", "r²SCAN puts the magnetic metals Cr, Fe and Co too low in energy beside many of their compounds, so one that has been made can seem unstable, most of all where that element is among its competing phases.", "A non-collinear magnetic order, of which none was calculated, may be lower.", "r²SCAN can give a metal moments that are too large, or that the real one lacks, and can choose the wrong order."], "caution": "Some of these results are doubtful; see the notes after them.", "values": {"band_gap_eV": 0.0}, "structure": {"cell": {"a": 4.107, "c": 10.226}, "sites": [["La", "2a", 0, 0, 0], ["Fe", "2c", 0, 0.5, 0.25], ["Ir", "2d", 0, 0.5, 0.75], ["Si", "4e", 0, 0, 0.3664]], "relaxed_in": "r²SCAN", "starting_structure": "a calculated one, made by putting other elements into a structure from the Materials Project or the Crystallography Open Database and relaxing it with the learned potential PET-OMat"}, "ground_state": {"method": "r²SCAN", "program": "dft", "energy_above_hull_meV_per_atom": 31, "band_gap_eV": 0.0, "band_gap_with_spin_orbit_eV": 0.0, "magnetic_order": "antiferromagnetic"}, "notes_on_the_results": {"notes": ["The moments change markedly in HSE06: one on Fe is 2.74 μB, against 1.76 μB in r²SCAN.", "In a metal a hybrid usually overstates the moments of d electrons, so the larger moment needn't be the right one."]}, "run_times": {"this_property": ["HSE06 single point with band energies (10 atoms, 100 k-points, bands at 9 k-points, spin-polarised): 73 s on 16 vCPUs (AMD EPYC).", "HSE06 single point (10 atoms, 100 k-points, spin-polarised): 44 s on 16 vCPUs (AMD EPYC).", "Together these used 31 vCPU-minutes."]}}